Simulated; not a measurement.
{"formula": "CrFe5Ni6", "space_group": "C2/m", "property": "electric field gradients and quadrupole couplings", "method": {"name": "r²SCAN", "program": "our DFT code", "known_error": "In our tests on 74 crystals, none a known magnet or with a U, 83 quadrupole couplings lay typically 10% from the measured ones, but small ones can be far off, and in four salts with nearly degenerate d orbitals Fe's Mössbauer splittings were mostly 1.6 to 3 times too large."}, "notes": ["The gradients are for atoms at rest. Vzz is the tensor's principal value of largest size. A coupling is the size of eQVzz/h, for the isotope's tabulated quadrupole moment Q (Stone, IAEA, INDC(NDS)-0833, 2021). A site's number counts its element's sites in the structure's order.", "The gradients are those of the magnetic state, whose order, uneven filling of the orbitals or slight distortion can give a site a gradient or an asymmetry that the structure's symmetry forbids. Where it makes a site's atoms differ, the largest is given. An NQR line leaves out the hyperfine field of that order, which would split it.", "The remaining notes are on the crystal's structure and ground state.", "r²SCAN puts the magnetic metals Cr, Fe and Co too low in energy beside many of their compounds, so one that has been made can seem unstable, most of all where that element is among its competing phases.", "r²SCAN can give a metal moments that are too large, or that the real one lacks, and can choose the wrong order."], "caution": "Some of these results are doubtful; see the notes after them.", "values": {"sites": {"Cr": {"Vzz_1e21_V_per_m2": -0.99, "asymmetry": 0.79, "Vzz_axis": "at 73° to its shortest bond (to Fe)", "isotope": "53Cr", "quadrupole_coupling_size_MHz": 3.6, "highest_NQR_line_MHz": 1.98}, "Fe1": {"Vzz_1e21_V_per_m2": 3.46, "asymmetry": 0.96}, "Fe2": {"Vzz_1e21_V_per_m2": -2.36, "asymmetry": 0.29}, "Fe3": {"Vzz_1e21_V_per_m2": 4.51, "asymmetry": 0.09}, "Ni1": {"Vzz_1e21_V_per_m2": -1.03, "asymmetry": 0.95, "isotope": "61Ni", "quadrupole_coupling_size_MHz": 4.03, "highest_NQR_line_MHz": 2.3}, "Ni2": {"Vzz_1e21_V_per_m2": -1.31, "asymmetry": 0.86, "isotope": "61Ni", "quadrupole_coupling_size_MHz": 5.14, "highest_NQR_line_MHz": 2.87}}}, "structure": {"cell": {"a": 12.326, "b": 5.037, "c": 4.363, "beta": 90.15}, "sites": [["Cr", "2a", 0, 0, 0], ["Fe", "2b", 0, 0.5, 0], ["Fe", "4i", 0.167, 0, 0.3314], ["Fe", "4i", 0.3331, 0, 0.6687], ["Ni", "4h", 0, 0.2519, 0.5], ["Ni", "8j", 0.1666, 0.2501, 0.8314]], "relaxed_in": "r²SCAN", "starting_structure": "a calculated one from the Alexandria database"}, "ground_state": {"method": "r²SCAN", "program": "our DFT code", "energy_above_hull_meV_per_atom": 49, "magnetic_order": "ferrimagnetic"}, "notes_on_the_results": {"notes": ["At Cr, a coarser mesh of k-points changes the gradient by 5%.", "By Löwdin's projections, Cr's d orbitals hold 5.08 electrons, and dxy + dx²−y² − (dxz + dyz)/2 − dz² is −0.03, with z along the axis of Vzz. These counts move charge from anions to cations, so they compare only between sites with like neighbours, and to about 0.03 electron. A positive imbalance makes Vzz more positive, but uneven p orbitals, which aren't counted, often outweigh it.", "The gradient at Ni1 and Ni2 is less sure than the known error says. In our repeats of gradients over 0.3 × 10²¹ V/m² that passed our other checks, our DFT code's and VASP's sizes differed by over a quarter at 17 of 48 sites of Ni and 12 of 44 of Ir, against 4% of all others.", "At Fe1, Fe2, Fe3, Ni1 and Ni2, a coarser mesh of k-points may change the gradient by up to a quarter, or by 0.04 × 10²¹ V/m² where it is small.", "Where the asymmetry is near 1, Vzz's sign and axis say little."]}, "run_times": {"this_property": ["Our DFT code, r²SCAN single point with electric field gradients, 2 runs (12 atoms, spin-polarised): 1.9 min (640 k-points) and 4.7 min (1,408 k-points) on 16 vCPUs (Intel Xeon).", "Our DFT code, r²SCAN single point (12 atoms, 640 k-points, spin-polarised): 3.3 min on 16 vCPUs (Intel Xeon).", "Together these used 2.6 vCPU-hours."]}}